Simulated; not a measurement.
{"formula": "AlSb2Se2Cl4", "space_group": "P-1", "property": "band gap under pressure", "method": {"name": "r²SCAN+rVV10, from cells of slightly less and more volume with the shape and atoms relaxed, at 0 K", "program": "dft", "known_error": "In our tests of r²SCAN on nine mostly stiff crystals without moments, the gap's dE/d ln V was on average 1.0 eV from the measured one and its dE/dP 7 meV per GPa, though a soft crystal's error per GPa can be many times that."}, "notes": ["Its molecules, chains or layers are only weakly bound to one another, so the modulus, and any slope per GPa, is rough.", "The slopes leave out spin–orbit coupling, which can change them.", "The remaining notes are on the crystal's structure and ground state.", "The gap in r²SCAN+rVV10 is typically 20 to 30% too narrow, by our tests."], "caution": "Some of these results are doubtful; see the notes after them.", "values": {"gap_slope_with_pressure_meV_per_GPa": -64.3, "gap_slope_with_log_volume_eV": 0.87, "least_direct_gap_slope_with_log_volume_eV": 0.53, "hydrostatic_bulk_modulus_GPa": 13.6}, "structure": {"cell": {"a": 9.108, "b": 11.259, "c": 11.51, "alpha": 68.23, "beta": 78.08, "gamma": 73.24}, "sites": [["Al", "2i", 0.1018, 0.1811, 0.4766], ["Al", "2i", 0.1848, 0.6806, 0.9515], ["Sb", "2i", 0.2895, 0.5609, 0.493], ["Sb", "2i", 0.34, 0.9839, 0.932], ["Sb", "2i", 0.4285, 0.1457, 0.6733], ["Sb", "2i", 0.4315, 0.3723, 0.8394], ["Se", "2i", 0.2288, 0.3482, 0.7214], ["Se", "2i", 0.3518, 0.7844, 0.262], ["Se", "2i", 0.3716, 0.1476, 0.0394], ["Se", "2i", 0.4894, 0.6006, 0.6008], ["Cl", "2i", 0.0095, 0.8376, 0.991], ["Cl", "2i", 0.1151, 0.8262, 0.5619], ["Cl", "2i", 0.1059, 0.3852, 0.4251], ["Cl", "2i", 0.1078, 0.0934, 0.6777], ["Cl", "2i", 0.1044, 0.5806, 0.86], ["Cl", "2i", 0.2736, 0.5416, 0.1223], ["Cl", "2i", 0.3007, 0.0961, 0.3739], ["Cl", "2i", 0.3746, 0.7599, 0.8294]], "relaxed_in": "r²SCAN+rVV10", "starting_structure": "a calculated one from the Materials Project"}, "ground_state": {"method": "r²SCAN+rVV10", "program": "dft", "energy_above_hull_meV_per_atom": 0, "band_gap_eV": 1.3, "band_gap_with_spin_orbit_eV": 1.21, "magnetic_order": "none"}, "notes_on_the_results": {"notes": ["With 2% less and more volume (steps of 0.02 in ln V), and the shape and atoms relaxed, the pressure changes by +0.29 and −0.25 GPa, which is a bulk modulus of 13.6 GPa. Each 1% of volume changes a by 0.41%, b by 0.12% and c by 0.47%, and the angles too.", "The r²SCAN+rVV10 gap changes by −20 meV when squeezed and by +15 meV when stretched, so dE/d ln V is 0.87 eV and dE/dP is −64.3 meV per GPa.", "The least direct gap changes by −11 meV when squeezed and by +10 meV when stretched, so its dE/d ln V is 0.53 eV and its dE/dP is −38.9 meV per GPa.", "A slope of under 1 eV in the volume is within the method's error, so even its sign is unsure."]}, "run_times": {"this_property": ["r²SCAN+rVV10 relaxation in a fixed cell, 11 runs (36 atoms, 36 k-points): from 45 s (6 steps) to 3.4 min (7 steps) on 16 vCPUs, summing to 22 min.", "r²SCAN+rVV10 single point with band energies, 3 runs (36 atoms, 12 k-points, bands at 31 k-points): 38 to 56 s each on 16 vCPUs (Intel Xeon), summing to 2.2 min.", "Together these used 6.5 vCPU-hours."]}}